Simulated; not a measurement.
{"formula": "Y4FePd", "space_group": "C2/c", "property": "altermagnetism and spin splitting", "method": {"name": "r²SCAN", "program": "dft", "known_error": "Its classing of a given order agreed with a second analysis for all 137 antiferromagnets in our tests, so it is as sure as the calculated order and structure."}, "notes": ["The remaining notes are on the crystal's structure and ground state.", "r²SCAN puts the magnetic metals Cr, Fe and Co too low in energy beside many of their compounds, so one that has been made can seem unstable, most of all where that element is among its competing phases.", "r²SCAN can give a metal moments that are too large, or that the real one lacks, and can choose the wrong order."], "values": {"is_altermagnet": false, "largest_spin_moment_within_a_sphere_μB": 2.36}, "structure": {"cell": {"a": 9.03, "b": 13.187, "c": 6.288, "beta": 123.41}, "sites": [["Y", "8f", 0.126, 0.1756, 0.1014], ["Y", "8f", 0.203, 0.437, 0.2717], ["Fe", "4e", 0, 1, 0.25], ["Pd", "4e", 0, 0.6368, 0.25]], "relaxed_in": "r²SCAN", "starting_structure": "a calculated one from the Alexandria database"}, "ground_state": {"method": "r²SCAN", "program": "dft", "energy_above_hull_meV_per_atom": 118, "magnetic_order": "antiferromagnetic"}, "notes_on_the_results": {"notes": ["In the calculated order, spins are parallel out to 6.29 Å, and opposed in all of the Fe–Fe pairs at 7.62 Å and in none at 7.65 Å. The real crystal's pattern can be another.", "It isn't an altermagnet, since a translation takes one spin's atoms to the other's, which makes the two spins' bands the same at every k-point. None of the orders that were searched is one."]}}